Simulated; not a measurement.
{"property": "how strain changes a hop's barrier", "host": "fluorite-type CaF2", "formula": "CaF2", "defect": "an interstitial O", "symbol": "O_i", "method": "Plane-wave PAW DFT, in a supercell of 120 sites with one k-point away from Γ, Gaussian smearing of 0.01 eV and no symmetry, at 0 K and without vibrations, dispersion or spin–orbit coupling. The starts are the lowest form and the highest saddle of the lowest path for long-range travel that a search with elastic bands had found in r²SCAN, without strain and with an older build. r²SCAN relaxed the atoms to 0.005 eV/Å without strain, and to 0.01 at each strain of the series. The saddle, to twice those forces, came from a minimum-mode search that tested its curvature and order once but not its ends, and was mostly followed by relaxations across that mode and our own Newton steps along it. HSE06 and PBEsol each moved the atoms again, without strain. Each method has its own lattice and elastic constants, and its cutoff's middle is 570 eV in r²SCAN, 510 eV in HSE06 and 510 eV in PBEsol. Each relaxed cell was searched for lower electronic states. A strained one starts from the unstrained structure and magnetic order, so another form may come lower under strain. Dipoles come from the stress less the perfect supercell's, averaged over the defect's own symmetry.", "known_error": "This kind missed its check against measurements. The main methods missed five measured migration volumes, all small, by 93% of their mean size on average. Only one was in a host with a gap, germanium, where r²SCAN has the right sign but over twice the size. No saddle's anisotropy was checked. A migration volume can depend on the supercell's size, mostly in oxides and Ge. In r²SCAN a larger supercell changed 13 of 77 migration volumes by over 10% and 0.5 Å³, with a median of 19% among those. Ten of them were among the 32 in oxides, and two among the five in Ge.", "definitions": "Strain and stress are positive in tension. The conventional cell's a lies along x and its b in the plane of x and y, and tensors are listed as xx, yy, zz, yz, xz and xy. The elastic dipole is minus the formation energy's slope in the strain, with the atoms' chemical potentials fixed. The relaxation volume is that energy's slope in the pressure, where 1 Å³ is 6.24 meV/GPa. It's the crystal's change of volume at a fixed number of sites. An atom's listed neighbours are only its nearest, and may leave out bonds that are over about a tenth longer. The barrier is the saddle's energy over the lowest form's, which needn't lie beside it, and leaves out the defect's formation. The migration dipole is the saddle's less the mean over the lowest form's orientations, and a positive migration volume means that pressure raises the barrier. Under biaxial strain the crystal is a film on the named plane with a free face, and under uniaxial stress a bar along the named direction with free sides, both by linear elasticity. Slopes are for the printed orientation under each equivalent plane or direction. The series takes at each sign the one that lowers the energy most, as if the defect could turn, and does so for the form and the saddle separately, so it gives the easiest copy of this hop, which needn't be enough for long-range travel. The barrier's slopes hold only while a strain splits the lowest form's orientations by less than kT.", "notes": ["In its lowest form the added O has taken a site of F, and the atom between the sites is the F that it ousted.", "Another saddle on the path lay within 0.15 eV of this one, and could become the highest under strain.", "This charge needn't be the stable one at a given Fermi level."], "host_crystal": {"space_group": "Fm-3m", "a_b_c_Å": {"r²SCAN": [5.438, 5.438, 5.438], "HSE06": [5.468, 5.468, 5.468], "PBEsol": [5.42, 5.42, 5.42]}, "volume_per_atom_Å3": {"r²SCAN": 13.4, "HSE06": 13.62, "PBEsol": 13.27}, "bulk_modulus_GPa": {"r²SCAN": 89, "HSE06": 83, "PBEsol": 86}, "elastic_constants_in_r²SCAN_GPa": {"C11": 172, "C12": 48, "C44": 35}, "band_gap_eV": {"r²SCAN": 8.03, "HSE06": 9.34, "PBEsol": 7.24}, "gap_under_pressure_meV_per_GPa": {"r²SCAN": 67.1, "HSE06": 76.0, "PBEsol": 67.5}}, "lowest_form": {"charge": 0, "net_spin_μB": 0, "structure_in_r²SCAN": {"point_group_within_0.1_Å": "3m", "in_words": "One O has 1 F at 1.48 Å and 3 Ca at 2.38 Å, and lies 0.24 Å from a site of F, which in the perfect crystal has 4 neighbours at a mean 2.35 Å. One F lies between the sites, with 1 O at 1.48 Å and 3 Ca at 2.47 Å.", "nearest_atoms_Å": ["F -0.43 -0.43 -0.43", "O 0.43 0.43 0.43", "Ca 1.97 -0.85 -0.85", "Ca -0.85 1.97 -0.85", "Ca -0.85 -0.85 1.97"]}, "Bader_charges_and_volumes_in_r²SCAN": "O -0.54 e and 13.1 Å³; F -0.31 e and 9.4 Å³; the perfect host's Ca +1.69 e and 11.3 Å³; the perfect host's F -0.85 e and 14.4 Å³", "elastic_dipole_eV": {"r²SCAN": [4.9, 4.9, 4.9, -0.9, -0.9, -0.9], "HSE06": [4.9, 4.9, 4.9, -0.8, -0.8, -0.8], "PBEsol": [4.8, 4.8, 4.8, -0.8, -0.8, -0.8]}, "relaxation_volume_Å3": {"r²SCAN": 8.7, "HSE06": 9.5, "PBEsol": 8.9}}, "saddle": {"charge": 0, "net_spin_μB": 0, "structure_in_r²SCAN": {"point_group_within_0.1_Å": "2/m", "in_words": "One O lies between the sites, with 2 F at 1.75 Å and 2 Ca at 2.18 Å. The host's other largest moves are F by 0.42 Å and F by 0.42 Å.", "nearest_atoms_Å": ["O 0.00 0.00 0.00", "F -1.74 -0.12 -0.12", "F 1.74 0.12 0.12", "Ca 0.03 1.54 1.54", "Ca -0.03 -1.54 -1.54"]}, "Bader_charges_and_volumes_in_r²SCAN": "O -0.46 e and 12.7 Å³", "elastic_dipole_eV": {"r²SCAN": [9.9, 7.6, 7.6, 1.9, 0.3, 0.3], "HSE06": [9.6, 7.2, 7.2, 2.0, 0.2, 0.2], "PBEsol": [9.5, 7.3, 7.3, 1.6, 0.1, 0.1]}, "relaxation_volume_Å3": {"r²SCAN": 15.0, "HSE06": 15.4, "PBEsol": 15.0}}, "hop": {"largest_moves_between_its_ends": "O by (0.9, 0.0, 0.0) Å", "barrier_eV": {"r²SCAN": 0.34, "HSE06": 0.43, "PBEsol": 0.18}, "migration_dipole_eV": {"r²SCAN": [5.0, 2.7, 2.7, 1.9, 0.3, 0.3], "HSE06": [4.7, 2.3, 2.3, 2.0, 0.2, 0.2], "PBEsol": [4.7, 2.6, 2.6, 1.6, 0.1, 0.1]}, "migration_volume_Å3": {"r²SCAN": 6.3, "HSE06": 5.9, "PBEsol": 6.1}, "slopes_of_the_barrier": {"meV_per_%_of_biaxial_strain": {"(0 0 1), (0 1 0)": {"r²SCAN": -62, "HSE06": -58, "PBEsol": -59}, "(1 0 0)": {"r²SCAN": -26, "HSE06": -21, "PBEsol": -25}}, "meV_per_%_of_strain_under_uniaxial_stress": {"[1 1 0], [1 0 1]": {"r²SCAN": -21, "HSE06": -18, "PBEsol": -17}, "[1 -1 0], [1 0 -1]": {"r²SCAN": -12, "HSE06": -12, "PBEsol": -13}, "[0 1 1]": {"r²SCAN": -35, "HSE06": -36, "PBEsol": -30}, "[0 1 -1]": {"r²SCAN": 21, "HSE06": 25, "PBEsol": 17}}}, "classical_rates_with_an_assumed_prefactor_of_1e13_per_s": {"at_400_°C": {"log10_of_hops_per_s": {"r²SCAN": 10.4, "HSE06": 9.7, "PBEsol": 11.6}, "factor_at_1_GPa_of_pressure": {"r²SCAN": 0.51, "HSE06": 0.53, "PBEsol": 0.52}, "range_of_the_methods_in_decades": 1.9}}}, "agreement_of_the_methods": "Each of the defect's volumes and slopes has 3 methods. Of the 9 that aren't close to zero, they agree on every sign, and their range is a median 11% of the largest size. With r²SCAN in a supercell of 240 sites with its own shape and k-point, the migration volume is 6.3 Å³ against 6.3, which differs by 0% of the host's volume per atom. Its dipole's components change by up to 0.1 eV and its principal values by 0.0, of at most 5.3. The barrier there is 0.34 eV again.", "series_in_r²SCAN": {"hydrostatic_pressure": {"volume_change_%": [-1.5, 0.0, 1.5], "pressure_GPa": [1.39, 0.0, -1.29], "lowest_form": {"change_in_formation_energy_meV": [74, 0, -72], "mean_distance_from_O_to_its_1_nearest_F_Å": [1.474, 1.475, 1.476]}, "saddle": {"change_in_formation_energy_meV": [128, 0, -123], "mean_distance_from_O_to_its_2_nearest_F_Å": [1.742, 1.746, 1.751]}, "barrier_eV": [0.397, 0.343, 0.292]}, "biaxial_strain_on_(0 0 1)_unless_another_is_named": {"strain_%": [-2.0, -1.0, 0.0, 1.0, 2.0], "stress_GPa": [-4.1, -1.99, 0.0, 1.87, 3.64], "volume_change_per_unit_strain": 1.44, "lowest_form": {"change_in_formation_energy_meV": [140, 70, 0, -70, -140], "mean_distance_from_O_to_its_1_nearest_F_Å": [1.474, 1.474, 1.475, 1.476, 1.477]}, "saddle": {"plane": ["(1 0 0)", "(1 0 0)", null, "(0 0 1)", "(0 0 1)"], "change_in_formation_energy_meV": [196, 97, 0, -131, -258], "mean_distance_from_O_to_its_2_nearest_F_Å": [1.74, 1.742, 1.746, 1.752, 1.759]}, "barrier_eV": [0.399, 0.37, 0.343, 0.282, 0.225]}, "uniaxial_stress_along_[1 1 0]_unless_another_is_named": {"strain_%": [-1.0, 0.0, 1.0], "stress_GPa": [-1.04, 0.0, 1.02], "volume_change_per_unit_strain": 0.38, "lowest_form": {"direction": ["[1 1 0]", null, "[1 -1 0]"], "change_in_formation_energy_meV": [5, 0, -31], "mean_distance_from_O_to_its_1_nearest_F_Å": [1.474, 1.475, 1.475]}, "saddle": {"direction": ["[0 1 -1]", null, "[0 1 1]"], "change_in_formation_energy_meV": [-1, 0, -51], "mean_distance_from_O_to_its_2_nearest_F_Å": [1.745, 1.746, 1.747]}, "barrier_eV": [0.338, 0.343, 0.323]}}, "run_times": ["r²SCAN relaxation and search for lower states of the perfect supercell, in the DFT code (120 atoms): 142 s on 8 vCPUs (AMD EPYC).", "r²SCAN relaxation and search for lower states, in the DFT code (121 atoms): 514 s on 8 vCPUs (AMD EPYC 9755).", "r²SCAN relaxations and searches for lower states under strain of the perfect supercell, in the DFT code, 7 runs (120 atoms): 169 to 354 s each on 8 vCPUs (AMD EPYC).", "r²SCAN relaxations and searches for lower states under strain, in the DFT code (121 atoms): 1,760 s on 8 vCPUs (AMD EPYC 9755).", "r²SCAN saddle search and search for lower states, in the DFT code (121 atoms): 639 s on 8 vCPUs (AMD EPYC 9755).", "r²SCAN saddle searches and searches for lower states under strain, in the DFT code (121 atoms): 1,954 s on 8 vCPUs (AMD EPYC 9755).", "HSE06 relaxation and search for lower states of the perfect supercell, in the DFT code (120 atoms): 22 s on one H200.", "HSE06 relaxation and search for lower states, in the DFT code (121 atoms): 32 s on one H100.", "HSE06 saddle search and search for lower states, in the DFT code (121 atoms): 27 s on one H100.", "PBEsol relaxation and search for lower states of the perfect supercell, in the DFT code (120 atoms): 75 s on 8 vCPUs (AMD EPYC).", "PBEsol relaxation and search for lower states, in the DFT code (121 atoms): 108 s on 8 vCPUs (AMD EPYC 9755).", "PBEsol saddle search and search for lower states, in the DFT code (121 atoms): 141 s on 8 vCPUs (AMD EPYC 9755).", "r²SCAN relaxation and search for lower states of the perfect supercell, in the DFT code (240 atoms): 1,092 s on 16 vCPUs (Intel Xeon).", "r²SCAN relaxation and search for lower states, in the DFT code (241 atoms): 686 s on 16 vCPUs (AMD EPYC 9755).", "r²SCAN saddle search and search for lower states, in the DFT code (241 atoms): 743 s on 16 vCPUs (AMD EPYC 9755)."]}